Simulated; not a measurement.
{"formula": "CaPd4Bi2", "space_group": "P4_2/mnm", "property": "orbital make-up of the electronic states", "method": {"name": "r²SCAN, with Löwdin's projections of the states", "program": "our DFT code", "known_error": "In our tests on 61 crystals, our DFT code and VASP agreed within 0.05 eV on a centre and 1 point on a share nine times in ten, but another choice of orbitals often changes a share by 10 to 60% of itself, and typically moves a centre by 0.1 eV, or by 0.3 for an early metal's d and 0.7 for a metal's p."}, "notes": ["Our DFT code projects the states on free atoms' orbitals, made orthogonal by Löwdin's method, and our own script averages over energy, so counts and shares are approximate.", "A shell's centre is the mean energy of the middle 80% of its filled states, over all its element's atoms, and its marks are the means around their 10% and 90% points. Its count includes its share of the bonds, so a formally empty shell has one too.", "Energies are from the Fermi level, and states are counted down to −12 eV, or −17 for Bi 6s and Bi 6p. A shell may have gaps between its marks, so its centre is a mean and needn't be a level. Weight in a distant band can pull a mark far out, and the centre too.", "Densities of states are of both spins, and are converged to about 5%, except beside narrow peaks and in dips. Those at the Fermi level are averaged over about 0.1 eV, so beside a steep edge they take in its tail.", "The rest of the states lies in shells that aren't named, such as most elements' outer s, or in no orbital, as between the atoms. Most metals' empty p shells aren't projected on, so their neighbours' counts and shares take in part of that weight.", "The empty d shell of Ca is projected on for the shares, and not for the counts.", "The d shell of Ca is wide enough to take in part of the neighbours' states, so its weight at the Fermi level can be too high.", "These states are calculated without spin–orbit coupling, which would split Bi 6p."], "values": {"filled_shells": {"Pd 4d": {"electrons_per_atom": 9.4, "centre_eV": -2.73, "lower_mark_eV": -4.4, "upper_mark_eV": -1.2}, "Bi 6s": {"electrons_per_atom": 1.7, "centre_eV": -11.4, "lower_mark_eV": -11.9, "upper_mark_eV": -5.4}, "Bi 6p": {"electrons_per_atom": 3.6, "centre_eV": -3.29, "lower_mark_eV": -5.3, "upper_mark_eV": -0.4}}, "states_at_the_fermi_level_per_eV_per_atom": 0.39, "mean_states_per_eV_per_atom_in_ranges_from_the_fermi_level": {"−1.5 to 0 eV": 0.74, "−0.3 to 0 eV": 0.53, "0 to 0.3 eV": 0.38, "0 to 1.5 eV": 0.36}, "shares_at_the_fermi_level_percent": {"Pd 4d": 43, "Bi 6p": 38, "Ca 3d": 9, "Bi 6s": 1, "the rest": 8}, "states_at_the_fermi_level_per_eV_per_atom_of_its_element": {"Ca 3d": 0.25, "Pd 4d": 0.29, "Bi 6s": 0.016, "Bi 6p": 0.52}}, "structure": {"cell": {"a": 8.146, "c": 4.38}, "sites": [["Ca", "2a", 0, 0, 0], ["Pd", "8i", 0.1399, 0.598, 0], ["Bi", "4f", 0.2863, 0.2863, 0]], "relaxed_in": "r²SCAN", "starting_structure": "a calculated one from the Alexandria database"}, "ground_state": {"method": "r²SCAN", "program": "our DFT code", "energy_above_hull_meV_per_atom": 45, "magnetic_order": "none"}, "notes_on_the_results": {"notes": ["Within 1.5 eV of the Fermi level the density of states, per eV and atom and averaged over about 0.1 eV, is highest (1.05) at the lower end of that range. Within 1.5 eV of the Fermi level it is lowest (0.20) at +1.20 eV."]}, "run_times": {"this_property": ["Our DFT code, r²SCAN single point with density of states, 2 runs (14 atoms, 200 k-points, 960-point k-mesh for the density of states): 25 to 35 s each on 16 vCPUs.", "Of these, the runs added for the analysis of the shells (methods run: r²SCAN) used 6.7 vCPU-minutes.", "Of these, the runs added for the analysis of the Fermi level (methods run: r²SCAN) used 9.3 vCPU-minutes.", "A calculation may also rest on runs that weren't added for it."]}}